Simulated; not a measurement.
{"film": "amorphous In–Ga–Zn oxide (In:Ga:Zn = 4:1:1)", "atoms_in_a_cell": {"In": 48, "Ga": 12, "Zn": 12, "O": 102}, "method": "Plane-wave PAW calculations in our DFT code, on periodic amorphous cells of about 72 metal atoms, which a learned potential quenched and r²SCAN relaxed. The other methods are single points there, and the nuclei are at rest. DD-PBE0 has 1/ε∞ of exact exchange, and HISS is a double range-separated hybrid. DD-RSH-CAM has Thomas and Fermi's range here, counting the d shells, which isn't fitted to ε(q) as the published method's is. In the gaps that share is 0.257 and that range 1.28 Å⁻¹, while for ε∞ DD-PBE0's share is 1.11 over r²SCAN's ε∞ of the cell. The structures are from the one k-point (¼, ¼, ¼), and the levels and masses from a 2×2×2 mesh that includes Γ. Permittivities are by perturbation theory, with the field on a shifted 2×2×2 mesh. The middle of the smooth cutoff is at 540 eV, or 510 in the hybrids and 570 in TASK, and the ageing's trials were at 330.", "film's_making": "The film is modelled by 7 cubic, periodic and stoichiometric cells of 174 atoms, with no surface and no hydrogen of their own. A learned potential cooled each from a melt, at 10 K/ps from 1,900 to 700 K, at no pressure. 1 more of this film's cells was dropped for beginning to crystallise. r²SCAN relaxed the cells to zero pressure, though a cube keeps a shear stress of about 1 GPa, and aged them: it put a vacancy (neutral, and +2) or a proton at each O, or a hydride beside each metal atom, relaxed, undid that and relaxed again, and kept any form that was over 0.04 eV lower with no O–O or metal–metal bond. A wider search can still find lower ones. A sputtered or ALD film isn't made so, and its structure may differ.", "definitions": "The gap is from the highest filled level to the lowest empty one. The former is a localised tail state, so it isn't a Tauc gap. An edge's zero is the electrostatic potential within 0.5 Å of the O nuclei, less the free atom's, as a mean. It depends on the PAW datasets, so only changes between films in one method mean anything. Those aren't band offsets, since the zero moves with O's neighbours, as a core level does. The mass is the mean of three at the conduction band's minimum, with no carriers. The ions' part is harmonic and at fixed strain, and one soft mode can raise it greatly, so a film's is its cells' median. A metal atom is bonded to each O within 2.65 Å for In, 2.4 for Ga and 2.5 for Zn. The number of atoms that a state is spread over is the inverse of the sum of their shares' squares. Bragg strength is the mean of the three largest |⟨exp(ik·r)⟩|², and crystal-like atoms are counted by Steinhardt's q₆, each for the more ordered of the cations and the anions. A cell that passed 0.35 or 25% was dropped.", "known_errors": "In one cell of InGaZnO₄, Γ alone gave gaps within 0.05 eV (1.1%) of this mesh's in r²SCAN, TASK, HSE06, PBE0, DD-RSH-CAM and G₀W₀, and finer meshes raised r²SCAN's ε∞ by 0.4%. G₀W₀'s gap there, at Γ, was 21% wider from HSE06 than from r²SCAN. Before any ageing, eight cells of InGaZnO₄ that were three times as large had mean gaps at Γ 11 ± 4% narrower in r²SCAN and 7 ± 2% in HSE06 than eight of this size (with standard errors). So the gap isn't converged in size, probably since a larger cell holds a deeper tail state. In r²SCAN those cells were 1.3 ± 0.8% denser, and their mean bonds 0.1 to 0.2% longer. For ten cells drawn at random across the films, r²SCAN in VASP (at 600 eV, with its own PAW datasets) gave gaps at Γ 1.2 to 2.7% narrower than our DFT code's, and pressures of 0.8 to 1.1 GPa, which our DFT code's stiffnesses turn into 0.8 to 1.2% more volume. With harder datasets, at 750 eV and Γ alone, one of them had −0.6 GPa.", "lab_check": "Against measured films, r²SCAN's densities of InGaZnO₄, In₂O₃ and Ga₂O₃ were 2.3% off and the peaks of six bond lengths 0.9% (root mean squares), within our bars of 5 and 2%. Ten measured gaps, of eight compositions from In:Ga:Zn 1:0:1 to Ga₂O₃, were compared with the nearest of ours. On average HSE06's were 21% too narrow, which misses our bar of 15%, r²SCAN's 56%, TASK's 25% and those of G₀W₀ on r²SCAN 6%, while HISS's were 8% too wide, DD-PBE0's 9% and DD-RSH-CAM's 34%. A measured gap is an extrapolated onset, which leaves out the tail states that set these. HSE06's changes with composition were off by 18% of the measured changes (0.14 eV), within our bar of 50%. With no bar set, for InGaZnO₄ and Ga₂O₃ the root of DD-PBE0's ε∞ was 3 to 5% under the refractive index at 620 to 980 nm, and that ε∞ with the ions' part was 1 and 10% over the static permittivity. The masses and edges weren't checked.", "cell": 4, "structure_in_r²SCAN": {"cube's_side_Å": 13.0452, "positions_Å": ["In 1.627 12.764 5.636", "In 4.069 10.085 1.289", "In 2.447 10.536 8.467", "In 9.726 2.810 4.351", "In 8.733 7.117 4.080", "In 7.468 7.062 7.136", "In 6.542 1.641 6.034", "In 9.815 11.024 12.167", "In 1.318 12.921 10.558", "In 2.033 9.674 11.848", "In 1.633 8.038 1.836", "In 0.389 3.266 10.031", "In 6.567 12.133 0.734", "In 9.062 7.186 12.370", "In 6.373 4.609 12.016", "In 9.592 9.934 5.691", "In 1.296 6.519 9.780", "In 8.784 4.140 1.617", "In 3.826 6.457 4.497", "In 8.216 12.902 3.693", "In 11.021 3.833 7.118", "In 4.535 12.766 3.529", "In 10.868 3.671 12.275", "In 3.417 4.175 10.662", "In 11.439 11.274 8.616", "In 4.813 12.177 11.016", "In 8.425 3.927 9.120", "In 7.902 12.380 9.989", "In 2.026 4.457 6.713", "In 10.813 7.509 7.444", "In 12.635 11.525 0.525", "In 4.335 4.449 1.477", "In 11.912 5.728 4.794", "In 12.258 8.401 12.483", "In 9.801 0.809 6.831", "In 7.996 9.616 1.989", "In 11.334 9.061 2.965", "In 7.773 1.734 12.516", "In 0.316 9.101 5.668", "In 11.498 6.179 1.553", "In 1.364 1.043 2.683", "In 5.188 4.178 7.438", "In 11.380 12.246 4.165", "In 1.112 5.070 12.780", "In 4.343 7.094 11.998", "In 11.105 5.913 9.999", "In 3.743 7.819 7.280", "In 6.187 9.735 4.510", "Ga 2.607 12.641 0.364", "Ga 12.753 1.036 8.144", "Ga 3.200 9.564 4.898", "Ga 8.829 9.473 9.442", "Ga 7.331 11.506 7.255", "Ga 6.473 2.125 2.538", "Ga 12.377 3.331 2.249", "Ga 6.886 9.410 12.183", "Ga 6.702 4.770 4.138", "Ga 5.935 2.051 9.536", "Ga 1.656 4.811 3.088", "Ga 6.622 6.770 9.833", "Zn 4.442 11.735 6.670", "Zn 11.044 0.629 11.202", "Zn 10.624 0.984 1.295", "Zn 13.035 2.360 5.237", "Zn 3.908 2.859 4.584", "Zn 0.237 8.942 9.224", "Zn 5.595 9.477 9.283", "Zn 2.710 1.529 7.814", "Zn 4.143 1.746 12.734", "Zn 0.707 1.864 12.850", "Zn 1.030 10.639 3.045", "Zn 6.491 6.862 1.854", "O 4.489 11.048 4.699", "O 8.995 0.549 11.254", "O 11.743 10.345 12.020", "O 10.851 8.204 1.033", "O 7.483 0.796 1.710", "O 9.759 11.132 10.015", "O 5.675 7.779 8.249", "O 12.413 7.222 8.852", "O 4.722 8.280 5.119", "O 10.215 5.586 8.116", "O 2.518 6.514 2.889", "O 9.189 7.827 6.077", "O 7.705 6.014 11.211", "O 3.717 9.948 6.952", "O 2.728 4.501 4.588", "O 3.252 0.435 11.453", "O 6.034 9.997 0.760", "O 7.921 5.744 2.692", "O 6.016 0.260 9.657", "O 2.335 8.138 8.813", "O 0.912 1.401 6.683", "O 10.789 7.421 11.314", "O 0.858 12.848 12.549", "O 10.967 12.726 12.957", "O 2.982 9.461 2.909", "O 12.162 2.753 8.501", "O 9.597 2.455 0.363", "O 10.117 0.673 3.131", "O 1.411 10.888 10.227", "O 6.930 5.334 8.398", "O 7.630 8.052 0.517", "O 10.612 3.662 2.685", "O 1.879 4.645 8.895", "O 5.240 5.516 3.207", "O 4.751 2.734 2.617", "O 2.572 1.391 0.907", "O 10.752 6.898 3.425", "O 3.474 2.876 6.690", "O 5.862 0.724 12.532", "O 12.622 1.627 1.460", "O 3.242 8.403 0.127", "O 5.110 5.708 10.547", "O 9.403 2.676 7.825", "O 4.509 12.221 1.580", "O 12.189 2.198 11.513", "O 9.528 12.008 5.217", "O 9.967 4.239 10.531", "O 11.169 2.081 5.689", "O 0.316 8.769 3.364", "O 11.952 11.088 2.461", "O 11.616 12.841 7.237", "O 8.585 12.630 7.961", "O 7.023 11.240 3.162", "O 7.250 6.085 5.327", "O 0.119 0.236 4.272", "O 3.852 5.756 6.732", "O 10.228 9.559 7.968", "O 0.018 4.360 6.094", "O 7.472 10.079 6.110", "O 7.722 3.269 3.388", "O 6.675 11.275 11.589", "O 0.739 8.268 10.992", "O 7.024 3.442 0.639", "O 7.125 2.989 10.682", "O 1.611 12.095 1.932", "O 0.741 2.931 3.480", "O 4.196 10.681 9.689", "O 11.604 10.186 5.068", "O 6.057 12.676 6.631", "O 8.601 9.242 11.377", "O 5.379 6.024 0.456", "O 12.371 4.273 0.601", "O 12.891 5.255 3.010", "O 8.231 7.739 9.014", "O 2.820 12.552 7.414", "O 8.537 11.174 0.732", "O 0.305 6.864 0.595", "O 4.493 3.613 12.454", "O 8.448 1.407 5.310", "O 9.344 9.273 3.597", "O 4.385 3.015 9.278", "O 12.281 12.914 9.761", "O 5.829 8.343 11.025", "O 12.895 5.182 10.863", "O 0.811 9.672 0.552", "O 10.187 4.677 5.344", "O 9.890 5.428 0.332", "O 6.165 0.878 4.042", "O 6.586 2.595 7.877", "O 2.252 4.327 1.389", "O 5.745 3.566 5.369", "O 0.220 10.183 7.781", "O 1.377 1.444 9.238", "O 7.255 10.507 8.887", "O 3.367 11.110 12.601", "O 6.903 8.258 3.221", "O 1.625 10.757 4.999", "O 2.216 8.068 5.636", "O 12.226 7.394 5.967", "O 2.568 5.989 11.477", "O 2.967 0.876 4.289", "O 1.713 3.255 11.692"], "greatest_shear_stress_from_being_held_cubic_GPa": 1.1}, "network_in_r²SCAN": {"percent_of_atoms_by_their_number_of_bonds": {"In": {"4": 2, "5": 38, "6": 58, "7": 2}, "Ga": {"4": 17, "5": 58, "6": 25}, "Zn": {"4": 50, "5": 50}, "O": {"3": 24, "4": 76}}, "bonds'_quartiles_Å": {"In–O": [2.117, 2.16, 2.228], "Ga–O": [1.883, 1.929, 2.004], "Zn–O": [1.964, 2.022, 2.116]}, "percent_of_linked_polyhedra_that_share": {"a corner": 71, "an edge": 28, "a face": 1}, "radius_of_a_cell's_widest_void_to_the_nuclei_Å": 2.4, "Bragg_strength": 0.16, "percent_of_crystal-like_atoms": 4, "mean_Bader_charges_e": {"In": 1.93, "Ga": 1.94, "Zn": 1.31, "O": -1.29}}, "edge_states_in_HSE06": {"highest_filled": {"atoms_that_it_is_spread_over": 12, "percent_on": {"In": 5, "Ga": 0, "Zn": 3, "O": 91}}, "lowest_empty": {"atoms_that_it_is_spread_over": 155, "percent_on": {"In": 37, "Ga": 5, "Zn": 7, "O": 51}}}, "values": {"gap, in eV": {"r²SCAN": 1.27, "TASK": 2.21, "HSE06": 2.29, "HISS": 3.21, "DD-PBE0": 3.04, "DD-RSH-CAM": 3.76, "G₀W₀ on r²SCAN": 2.52}, "valence edge against a reference at the O atoms, in eV": {"r²SCAN": -10.44, "TASK": -10.99, "HSE06": -11.2, "HISS": -12.23, "DD-PBE0": -11.66, "DD-RSH-CAM": -12.4}, "conduction edge against a reference at the O atoms, in eV": {"r²SCAN": -9.17, "TASK": -8.78, "HSE06": -8.91, "HISS": -9.02, "DD-PBE0": -8.62, "DD-RSH-CAM": -8.64}, "electron's effective mass, in m₀": {"r²SCAN": 0.204, "TASK": 0.254, "HSE06": 0.227}, "optical permittivity ε∞": {"r²SCAN": 4.39, "DD-PBE0": 4.0}, "ions' part of the static permittivity": {"r²SCAN": 10.1}, "density, in g/cm³": {"r²SCAN": 6.56}, "mean In–O bond, in Å": {"r²SCAN": 2.184}, "mean Ga–O bond, in Å": {"r²SCAN": 1.963}, "mean Zn–O bond, in Å": {"r²SCAN": 2.055}, "mean number of bonds of In": {"r²SCAN": 5.6}, "mean number of bonds of Ga": {"r²SCAN": 5.08}, "mean number of bonds of Zn": {"r²SCAN": 4.5}, "mean number of bonds of O": {"r²SCAN": 3.76}}, "ageing_in_r²SCAN": {"trials": 403, "of_which_lowered_the_cell": 6, "lower_forms_taken": 3, "each_cell's_fall_in_energy_eV": [0.25], "like_trials_afterwards_at_random_sites": 24, "falls_of_over_0.04_eV_in_those": []}, "note_on_the_runs": "A run of the ageing, or of its test, holds dozens to hundreds of relaxations, of which only the longest gives the steps and atoms below. A figure in a warning there is one run's.", "run_times": ["anneals by molecular dynamics, and relaxations with a learned potential, and not DFT, 7 runs (174 atoms): 132 to 1,214 s each on one shared H100.", "r²SCAN relaxation of the atoms and the volume, in our DFT code, 2 runs (174 atoms): 13 to 15 s each on one H200.", "r²SCAN relaxations that age the cell, in our DFT code, 2 runs (173 atoms): 297 to 1,210 s each on one H200.", "permittivities by perturbation theory, in r²SCAN and then DD-PBE0, in our DFT code (174 atoms): 185 s on one H200.", "single points in r²SCAN, TASK, HSE06, HISS, DD-PBE0, DD-RSH-CAM, with the search for lower states, in our DFT code (174 atoms): 237 s on one H200.", "G₀W₀ on r²SCAN, in our DFT code (174 atoms): 47 s on one H200.", "effective masses by perturbation theory, in r²SCAN, TASK and HSE06, in our DFT code (174 atoms): 24 s on one H200.", "r²SCAN relaxations that test the cell's ageing, in our DFT code (173 atoms): 105 s on one H200."]}